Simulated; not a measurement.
{"formula": "AgRuSbO6", "space_group": "C2/c", "property": "plasma frequency and Fermi velocity", "method": {"name": "r²SCAN", "program": "The DFT code and BoltzTraP2 26.3.1", "known_error": "In our tests on 28 metals, its plasma frequencies missed the measured ones by 13% in the median and were mostly too high, most of all in the magnets Fe and FeSn, at 1.7 and 2.6 times the measured."}, "notes": ["BoltzTraP2 interpolated the bands from 739 irreducible k-points. The sums over the Fermi surface are at 300 K, without spin–orbit coupling. The plasma frequency is Drude's, unscreened. All electrons are taken to have one mean free path λ, which isn't calculated. Correlations that make electrons heavier are left out.", "These are the figures of the magnetic order that is given, and can change much with that order.", "The remaining notes are on the crystal's structure and ground state.", "Without a U, r²SCAN can turn an insulating oxide or halide with moments into a metal.", "The magnetic orders were compared without spin–orbit coupling, which is strong on Ru, and can change which is lowest.", "r²SCAN can give a metal moments that are too large, or that the real one lacks, and can choose the wrong order."], "caution": "Some of these results are doubtful; see the notes after them.", "values": {"plasma_frequency_eV": 0.31, "rms_fermi_velocity_1e5_m_per_s": 1.54, "resistivity_times_mean_free_path_1e-16_ohm_m2": 903, "lowest_plasma_frequency_eV": 0.19, "highest_plasma_frequency_eV": 0.41, "resistivity_times_mean_free_path_along_best_axis_1e-16_ohm_m2": 594, "resistivity_times_mean_free_path_along_worst_axis_1e-16_ohm_m2": null, "spin_polarisation_of_current_percent": 54}, "structure": {"cell": {"a": 5.331, "b": 8.862, "c": 9.552, "beta": 96.31}, "sites": [["Ag", "4a", 0, 0, 0], ["Ru", "4e", 0, 0.33, 0.25], ["Sb", "4e", 0, 0.665, 0.25], ["O", "8f", 0.1058, 0.4912, 0.1383], ["O", "8f", 0.1629, 0.1802, 0.1366], ["O", "8f", 0.1711, 0.1855, 0.6368]], "relaxed_in": "r²SCAN", "starting_structure": "a calculated one from the Alexandria database"}, "ground_state": {"method": "r²SCAN", "program": "dft", "energy_above_hull_meV_per_atom": 50, "magnetic_order": "ferrimagnetic", "kind_of_order_is_decided_in_this_method": false}, "notes_on_the_results": {"notes": ["The plasma frequency is 0.41 eV at 26° from [101], 0.29 along b and 0.19 at 6° from [10−1], with a root mean square of 0.31.", "The resistivity times λ is 594 × 10⁻¹⁶ Ω m² at 24° from [101], 929 along b and 1800 at 8° from [10−1], with a harmonic mean of 903. A product of over 999 isn't given as a value, since it is only rough, and the k-mesh's noise can make it far too low.", "The mean plasma frequency is 0.27 eV for the majority spin and 0.15 eV for the minority spin, which add in squares. In these sums the two spins have 0.01 and 0.01 states per eV and atom, with root-mean-square velocities of 1.65 and 1.29 × 10⁵ m/s. With one relaxation time, the current's spin polarisation is 54%, in favour of the majority spin.", "A plasma frequency under 0.2 eV may be mostly the k-mesh's noise.", "In this method it has few carriers, whose number rests on a slight overlap of the bands, so these figures are only rough.", "The remaining notes are on the crystal's structure and ground state.", "The crystal's relaxation began in space group P-31c with 18 atoms in the primitive cell, and didn't keep that symmetry.", "The magnetic order is undecided, since the lowest states are too close to rank with confidence."]}, "run_times": {"this_property": ["r²SCAN single point with band energies, 6 runs (18 atoms, 432 k-points, spin-polarised): from 32 s (bands at 102 k-points) to 67 s (bands at 370 k-points) on 16 vCPUs (AMD EPYC), summing to 5.2 min.", "BoltzTraP2, band interpolation and Boltzmann transport, 3 runs (18 atoms): from 3 s (10 bands, 102 irreducible k-points) to 5 s (9 bands, 739 irreducible k-points) on 4 vCPUs (AMD EPYC), summing to 11 s.", "Together these used 83 vCPU-minutes."]}}